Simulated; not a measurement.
{"formula": "Ca2Pd6Sn", "space_group": "P-3m1", "property": "Mössbauer parameters", "of": {"nucleus": "119Sn"}, "method": {"name": "r²SCAN", "program": "dft", "known_error": "In our tests its isomer shifts missed 27 measured ones by 0.12 mm/s on average, and its splittings were typically a quarter off, and too large for tin(II)."}, "notes": ["The parameters are for atoms at rest. Velocities are for the γ ray of 23.87 keV. The splitting has the sign of eQVzz, for the excited level's tabulated quadrupole moment Q of −132 mb (Stone, IAEA, INDC(NDS)-0833, 2021).", "The isomer shift is against CaSnO₃ or SnO₂, from the density at the nucleus by a straight line that is fitted to the measured shifts of 27 sites. How well it ranks similar crystals hasn't been tested.", "Spin–orbit coupling is left out, which can move the gradients at and beside Sn. In our tests it moved some heavy elements' by next to nothing, and Bi's in Bi₂Se₃ by over half."], "structure": {"cell": {"a": 5.718, "c": 6.026}, "sites": [["Ca", "2d", "1/3", "2/3", 0.169], ["Pd", "6i", 0.1744, 0.8256, 0.6788], ["Sn", "1a", 0, 0, 0]], "relaxed_in": "r²SCAN", "starting_structure": "a calculated one from the Alexandria database"}, "values": {"sites": {"Sn": {"isomer_shift_mm_per_s": 1.68, "quadrupole_splitting_mm_per_s": 1.1, "Vzz_1e21_V_per_m2": -13.3, "asymmetry": 0, "Vzz_axis": "along c"}}}, "ground_state": {"method": "r²SCAN", "program": "dft", "energy_above_hull_meV_per_atom": 60, "magnetic_order": "none"}, "notes_on_the_results": {"notes": ["By Löwdin's projections, Sn's valence shell holds 1.34 s and 2.68 p electrons, of which the p orbital along the axis of Vzz holds 0.94 electrons, and the two across it 0.87 each on average. These counts move charge from anions to cations, so they compare only between sites with like neighbours, and to about 0.03 electron. In our tests an imbalance of under 0.2 electron followed the gradient poorly. In a few test crystals an s electron was worth about +3.6 mm/s of shift, and a p electron −0.4."]}, "run_times": {"this_property": ["r²SCAN single point with electric field gradients, 2 runs (9 atoms): 6 s (1,152 k-points) and 15 s (14×14×14 k-mesh) on 16 vCPUs (AMD EPYC).", "r²SCAN single point (9 atoms, 600 k-points): 40 s on 4 vCPUs (Intel Xeon).", "Together these used 8.3 vCPU-minutes."]}}